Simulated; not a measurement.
{"material": "amorphous SiO₂/largely crystalline HfO₂ with an oxide layer of B", "family": "dipole layers between amorphous silica and largely crystalline hafnia", "design": {"dopant": "B", "codopant": null, "share": 50}, "added_cations_1e14_per_cm2": {"B": 7.26}, "method": "Learned potentials made this structure. NEP89 quenched the two films, and PET-MAD relaxed them, and then, with every mass set to 25 u, melted the middle of the stack at 5000 K, held it at 3200 K for 4.5 ps, cooled it to 1400 K in 9 ps and then to 100 K, and relaxed it. r²SCAN at 500 eV (PAW, Γ point, dipole correction) then relaxed it for up to 12 steps, towards 0.12 eV/Å. Atoms tagged 0 stayed where the potentials put them, and those tagged 2 moved as one body. A threshold shift is the vacuum step of a blank, which is the same stack with a layer of HfO₂, less this stack's.", "check_against_measurements": "This method missed its check: for six elements, differences between mean shifts were 0.32 V off, where 0.25 was allowed and predicting no change gives 0.44. That supports a large change's direction, and not its size. The other quantities are unchecked. No measured shift was compared for B.", "limits": "There is no silicon channel, gate metal or fixed charge, and the layer was put at the interface by hand. The potentials have no explicit long-range electrostatics. PET-MAD's energies favour large dipoles more than r²SCAN's do, so it probably exaggerates differences between layers. The slab's free faces can set its gap.", "note": "This is one small glass. Its step scatters by about 0.8 V from glass to glass, so only the mean of many is a prediction. A state's shares are as the DFT code divides it among the atoms, and another division would give other shares.", "caution": "Some of these results are doubtful; see the notes after them.", "zero_of_the_shifts": "The blank only adds HfO₂ to HfO₂, which should shift nothing, yet its vacuum step lies 0.26 ± 0.05 V from that of the stack with no layer, for an unknown cause. So the zero of these shifts is unsure by about that much, and those from the blank were mostly more negative than the measured ones. This layer's mean shift is negative from the blank and positive from the stack with no layer, so the calculation doesn't show which way it moves a threshold.", "threshold_shift_of_all_cells_V": {"mean": -0.07, "standard_error": 0.08, "cells": 127, "mean_from_the_stack_with_no_layer": 0.189}, "r2SCAN": {"vacuum_step_hafnia_less_silica_eV": -2.992, "slab_gap_eV": 2.649, "highest_filled_state_shares": {"O": 0.95, "Si": 0.05, "Hf": 0.0, "B": 0.0}, "lowest_empty_state_shares": {"O": 0.41, "Si": 0.0, "Hf": 0.58, "B": 0.0}, "threshold_shift_V": 0.607, "largest_force_left_eV_per_angstrom": 0.087, "dopants": {"B": {"effective_coordination_number": 2.89, "oxygen_bond_angstrom": 1.366, "share_of_its_oxygens_on_Si": 0.36, "share_of_its_oxygens_on_Hf": 0.59}}, "Si_O_Si_bridges": 43, "oxygens_on_one_Si": 11, "O_O_bonds": 0}, "structure_from_the_learned_potentials": {"cell_angstrom": [10.5, 10.5, 29.0], "elements": "O Si Si Si O O O Si O O O Si Si O Si O Si Si Si O Si O O Si O O O Si Si O O O O O Si O O Si O O Si O O O O Si O O Si O O O O Si O Si O O O Si Si O O Si O O O O O O O O Hf O O Hf O O O O Hf O O Hf Hf O Hf O O O Hf O Hf O O O O O Hf O Hf O O O Hf O O Hf O O Hf Hf O O Hf O O O O Hf Hf O O O O Hf O Hf O O Hf O O O Hf O O O Hf O Hf O O Hf B O B O O B B O B O O O B B B O O O O O", "tags": "11100011111001000110111001011001110001011000001100101011000001110010000121212211121221122211111221212111221211112122221122111122221211222222112111111111111111111111", "positions_angstrom": [[1.97, 3.622, 11.582], [3.484, 4.288, 11.455], [6.592, 7.168, 9.391], [1.159, 3.825, 6.159], [6.919, 7.622, 6.175], [6.469, 1.469, 6.396], [10.279, 4.257, 10.154], [9.261, 3.561, 11.175], [9.014, 1.168, 13.549], [7.554, 0.38, 11.374], [4.472, 7.601, 13.06], [8.874, 3.632, 6.485], [10.361, 4.846, 8.66], [4.282, 3.713, 12.714], [3.841, 4.795, 5.963], [1.033, 4.197, 7.746], [7.846, 0.888, 7.074], [8.334, 1.017, 10.125], [3.309, 9.665, 10.391], [4.77, 3.497, 5.564], [7.29, 5.776, 11.832], [9.908, 0.7, 10.314], [2.784, 7.459, 15.1], [8.081, 8.376, 7.059], [1.217, 0.791, 8.396], [8.246, 4.432, 12.017], [1.856, 8.238, 7.577], [6.436, 9.315, 14.949], [0.577, 10.408, 9.568], [8.982, 2.022, 6.778], [10.392, 9.069, 9.029], [5.7, 5.763, 11.872], [5.646, 7.806, 10.506], [7.867, 6.477, 13.218], [2.26, 1.358, 7.293], [3.602, 4.779, 7.562], [3.718, 9.927, 8.787], [7.526, 0.64, 12.982], [2.317, 4.683, 5.371], [8.303, 2.612, 10.322], [3.067, 0.484, 12.886], [7.567, 8.204, 8.618], [1.594, 2.268, 6.145], [10.159, 4.002, 5.533], [4.715, 6.122, 5.642], [6.066, 3.047, 6.447], [3.312, 5.859, 11.36], [3.356, 8.155, 10.844], [0.318, 7.854, 8.052], [0.245, 6.421, 8.826], [1.739, 10.061, 10.581], [8.157, 9.908, 6.518], [2.657, 9.556, 13.539], [4.162, 3.597, 8.505], [6.513, 1.801, 13.433], [4.485, 7.051, 11.506], [7.372, 3.883, 5.923], [3.384, 2.216, 8.106], [7.768, 0.681, 8.659], [3.17, 9.232, 7.41], [5.41, 7.195, 6.651], [4.124, 3.765, 10.072], [7.64, 6.229, 10.273], [3.667, 8.43, 14.155], [5.585, 6.609, 8.166], [2.811, 0.039, 6.517], [3.948, 0.212, 11.521], [9.612, 7.793, 6.932], [8.996, 4.578, 7.807], [4.389, 8.449, 6.719], [5.712, 3.369, 8.019], [4.828, 9.214, 14.992], [4.147, 0.025, 23.2], [0.312, 3.81, 17.248], [5.62, 0.026, 21.816], [2.158, 0.292, 18.953], [2.855, 8.783, 23.573], [8.14, 7.024, 21.621], [1.353, 8.587, 19.935], [6.71, 8.705, 19.956], [1.773, 2.76, 16.208], [8.143, 3.525, 21.622], [7.998, 6.942, 17.529], [4.147, 3.526, 23.203], [6.731, 5.278, 22.107], [4.024, 1.325, 19.515], [0.393, 3.69, 19.251], [5.614, 7.027, 21.813], [0.048, 1.775, 23.624], [0.048, 8.777, 23.626], [4.485, 4.75, 17.195], [9.308, 2.419, 19.401], [7.534, 3.583, 19.16], [6.929, 1.64, 19.992], [1.639, 2.112, 19.959], [2.894, 0.027, 21.615], [5.295, 8.774, 23.629], [0.22, 0.156, 18.892], [9.399, 3.525, 23.204], [1.534, 5.256, 19.989], [1.481, 5.28, 22.101], [0.358, 2.344, 14.691], [0.524, 7.183, 18.309], [9.092, 6.066, 15.232], [1.484, 1.778, 22.1], [0.363, 7.029, 21.811], [3.633, 9.112, 19.111], [6.734, 1.776, 22.109], [2.764, 3.605, 18.028], [3.052, 6.446, 17.24], [5.008, 2.81, 14.221], [7.906, 7.076, 19.537], [5.619, 3.527, 21.816], [9.33, 5.09, 19.077], [1.484, 8.778, 22.099], [0.368, 0.028, 21.81], [0.046, 5.277, 23.626], [5.293, 5.277, 23.629], [10.347, 2.793, 12.33], [3.751, 3.339, 19.692], [9.397, 7.026, 23.203], [8.145, 0.02, 21.623], [6.927, 5.346, 20.001], [7.004, 7.974, 15.665], [4.08, 5.472, 19.337], [8.926, 0.405, 19.57], [2.892, 3.528, 21.619], [9.402, 0.024, 23.202], [8.106, 5.278, 23.577], [8.108, 1.778, 23.578], [9.871, 5.716, 16.992], [2.852, 5.282, 23.572], [9.437, 8.481, 19.608], [5.5, 3.542, 18.596], [6.733, 8.776, 22.106], [2.888, 7.036, 21.617], [0.367, 3.528, 21.811], [2.856, 1.779, 23.572], [4.144, 7.028, 23.201], [5.296, 1.776, 23.629], [2.673, 6.872, 19.236], [7.004, 0.101, 15.778], [8.106, 8.776, 23.579], [5.222, 10.22, 19.53], [0.214, 8.12, 19.259], [5.774, 10.392, 17.721], [7.128, 4.088, 15.969], [3.428, 3.738, 15.598], [1.08, 6.067, 16.001], [10.038, 2.022, 13.686], [6.898, 7.029, 16.63], [5.85, 6.189, 16.801], [6.973, 0.087, 17.13], [7.112, 9.658, 13.52], [1.737, 1.398, 12.513], [7.335, 4.637, 14.708], [1.312, 2.6, 12.105], [8.124, 5.756, 14.354], [2.265, 6.678, 16.077], [3.766, 1.313, 14.087], [2.149, 1.084, 17.147], [8.11, 0.182, 17.85], [7.949, 4.107, 17.07], [5.875, 3.498, 16.032]]}, "structure_after_r2SCAN": {"cell_angstrom": [10.5, 10.5, 29.0], "elements": "O Si Si Si O O O Si O O O Si Si O Si O Si Si Si O Si O O Si O O O Si Si O O O O O Si O O Si O O Si O O O O Si O O Si O O O O Si O Si O O O Si Si O O Si O O O O O O O O Hf O O Hf O O O O Hf O O Hf Hf O Hf O O O Hf O Hf O O O O O Hf O Hf O O O Hf O O Hf O O Hf Hf O O Hf O O O O Hf Hf O O O O Hf O Hf O O Hf O O O Hf O O O Hf O Hf O O Hf B O B O O B B O B O O O B B B O O O O O", "tags": "11100011111001000110111001011001110001011000001100101011000001110010000121212211121221122211111221212111221211112122221122111122221211222222112111111111111111111111", "positions_angstrom": [[1.886, 3.732, 11.571], [3.405, 4.375, 11.408], [6.57, 7.185, 9.368], [1.159, 3.825, 6.159], [6.919, 7.622, 6.175], [6.469, 1.469, 6.396], [10.243, 4.321, 10.173], [9.168, 3.642, 11.13], [8.865, 1.323, 13.516], [7.486, 0.511, 11.332], [4.402, 7.647, 13.08], [8.874, 3.632, 6.485], [10.361, 4.846, 8.66], [4.177, 3.839, 12.703], [3.841, 4.795, 5.963], [1.033, 4.197, 7.746], [7.846, 0.888, 7.074], [8.319, 1.086, 10.096], [3.288, 9.744, 10.381], [4.77, 3.497, 5.564], [7.231, 5.817, 11.778], [9.883, 0.741, 10.302], [2.618, 7.634, 15.03], [8.081, 8.376, 7.059], [1.217, 0.791, 8.396], [8.143, 4.455, 12.019], [1.856, 8.238, 7.577], [6.254, 9.475, 14.83], [0.547, 10.424, 9.56], [8.982, 2.022, 6.778], [10.392, 9.069, 9.029], [5.647, 5.824, 11.894], [5.65, 7.834, 10.502], [7.858, 6.631, 13.071], [2.26, 1.358, 7.293], [3.602, 4.779, 7.562], [3.718, 9.927, 8.787], [7.399, 0.78, 12.923], [2.317, 4.683, 5.371], [8.268, 2.688, 10.235], [2.935, 0.593, 12.804], [7.567, 8.204, 8.618], [1.594, 2.268, 6.145], [10.159, 4.002, 5.533], [4.715, 6.122, 5.642], [6.066, 3.047, 6.447], [3.28, 5.947, 11.288], [3.378, 8.262, 10.888], [0.318, 7.854, 8.052], [0.245, 6.421, 8.826], [1.709, 10.086, 10.578], [8.157, 9.908, 6.518], [2.522, 9.647, 13.409], [4.162, 3.597, 8.505], [6.35, 1.913, 13.374], [4.465, 7.116, 11.503], [7.372, 3.883, 5.923], [3.384, 2.216, 8.106], [7.768, 0.681, 8.659], [3.17, 9.232, 7.41], [5.41, 7.195, 6.651], [4.077, 3.783, 10.073], [7.58, 6.188, 10.217], [3.531, 8.551, 14.062], [5.585, 6.609, 8.166], [2.811, 0.039, 6.517], [3.884, 0.353, 11.485], [9.612, 7.793, 6.932], [8.996, 4.578, 7.807], [4.389, 8.449, 6.719], [5.712, 3.369, 8.019], [4.649, 9.408, 14.892], [3.877, 0.236, 23.082], [0.095, 3.993, 17.145], [5.349, 0.237, 21.697], [1.922, 0.489, 18.858], [2.584, 8.994, 23.454], [7.869, 7.235, 21.503], [1.112, 8.779, 19.826], [6.454, 8.916, 19.841], [1.582, 2.952, 16.119], [7.873, 3.736, 21.504], [7.778, 7.153, 17.433], [3.877, 3.737, 23.085], [6.461, 5.489, 21.989], [3.777, 1.541, 19.438], [0.159, 3.879, 19.134], [5.344, 7.238, 21.695], [-0.222, 1.986, 23.505], [-0.222, 8.988, 23.508], [4.283, 4.932, 17.068], [9.056, 2.62, 19.284], [7.307, 3.802, 19.03], [6.673, 1.838, 19.878], [1.38, 2.306, 19.859], [2.624, 0.238, 21.496], [5.025, 8.985, 23.51], [-0.017, 0.361, 18.798], [9.129, 3.736, 23.085], [1.284, 5.465, 19.873], [1.211, 5.491, 21.983], [0.222, 2.493, 14.62], [0.28, 7.403, 18.181], [8.943, 6.345, 15.167], [1.214, 1.988, 21.982], [0.093, 7.24, 21.692], [3.412, 9.331, 19.0], [6.464, 1.987, 21.99], [2.533, 3.816, 17.941], [2.851, 6.632, 17.164], [4.842, 2.892, 14.178], [7.665, 7.292, 19.421], [5.349, 3.738, 21.698], [9.112, 5.288, 18.982], [1.213, 8.989, 21.981], [0.098, 0.238, 21.692], [-0.224, 5.488, 23.508], [5.022, 5.488, 23.511], [10.246, 2.887, 12.29], [3.521, 3.562, 19.588], [9.127, 7.237, 23.085], [7.875, 0.231, 21.504], [6.696, 5.561, 19.885], [6.8, 8.13, 15.542], [3.85, 5.678, 19.271], [8.686, 0.6, 19.456], [2.622, 3.739, 21.501], [9.132, 0.234, 23.084], [7.835, 5.489, 23.458], [7.838, 1.989, 23.46], [9.694, 5.923, 16.897], [2.582, 5.493, 23.454], [9.204, 8.685, 19.517], [5.274, 3.744, 18.487], [6.462, 8.987, 21.988], [2.617, 7.246, 21.499], [0.096, 3.739, 21.692], [2.585, 1.99, 23.454], [3.874, 7.239, 23.083], [5.026, 1.987, 23.511], [2.459, 7.075, 19.128], [6.818, 0.262, 15.662], [7.835, 8.986, 23.461], [5.003, 10.463, 19.391], [-0.027, 8.327, 19.144], [5.526, 10.68, 17.579], [6.965, 4.331, 15.852], [3.254, 3.891, 15.524], [0.92, 6.192, 15.902], [9.905, 2.163, 13.608], [6.685, 7.221, 16.533], [5.639, 6.39, 16.731], [6.749, 0.293, 17.007], [6.966, 9.79, 13.425], [1.6, 1.482, 12.416], [7.222, 4.881, 14.614], [1.21, 2.704, 12.052], [8.027, 5.98, 14.255], [2.083, 6.844, 15.98], [3.559, 1.434, 14.047], [1.953, 1.289, 17.076], [7.878, 0.362, 17.748], [7.768, 4.339, 16.969], [5.715, 3.743, 15.913]]}, "notes_on_the_results": {"known_limit": "The melt's height was fixed by an assumed volume for each oxide, mostly near its crystal's, so the added thickness largely repeats that input, and says little about which volumes suit a glass. Also, the blank's own HfO₂ opens about two Si–O–Si bridges a cell, and leaves about four more oxygens on one Si, so a gain in bridges against the blank needn't mean that a layer makes any. "}, "run_times": ["melt and quench of 2 cells with the learned potential PET-MAD, 64 runs (164 atoms): 2,351 to 4,803 s each on 4 vCPUs (AMD EPYC, Intel Xeon).", "r²SCAN relaxation, 128 runs (164 atoms): 96 to 655 s each on 16 vCPUs (AMD EPYC, Intel Xeon).", "HSE06 single point, 4 runs (164 atoms): 414 to 902 s each on 16 vCPUs (AMD EPYC, Intel Xeon)."]}